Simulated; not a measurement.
{"formula": "La2Mg4IrPt", "space_group": "Amm2", "property": "Mössbauer parameters", "of": {"nucleus": "193Ir"}, "method": {"name": "r²SCAN", "program": "dft", "known_error": "These runs use's own PAW data, which differ from the ground state's."}, "notes": ["Spin–orbit coupling is left out, which can move the gradients at and beside Ir and Pt. In our tests it moved some heavy elements' by next to nothing, and Bi's in Bi₂Se₃ by over half.", "Where the asymmetry is near 1, the signs and Vzz's axis say little."], "values": {"sites": {"Ir": {"isomer_shift_mm_per_s": 1.74, "quadrupole_splitting_mm_per_s": 4.73, "Vzz_1e21_V_per_m2": 26.8, "asymmetry": 0.97}}}, "structure": {"cell": {"a": 8.397, "b": 4.238, "c": 10.427}, "sites": [["La", "2a", 0, 0, 0], ["La", "2b", 0.5, 0, 0.1245], ["Mg", "4c", 0.1916, 0, 0.7207], ["Mg", "4c", 0.3028, 0, 0.4055], ["Ir", "2a", 0, 0, 0.2897], ["Pt", "2b", 0.5, 0, 0.8368]], "relaxed_in": "r²SCAN", "starting_structure": "a calculated one from the Open Quantum Materials Database"}, "ground_state": {"method": "r²SCAN", "program": "dft", "energy_above_hull_meV_per_atom": 1, "magnetic_order": "none"}, "notes_on_the_results": {"notes": ["The parameters are for atoms at rest. Velocities are for the γ ray of 73 keV. The splitting has the sign of eQVzz, for the ground level's tabulated quadrupole moment Q of +751 mb (Stone, IAEA, INDC(NDS)-0833, 2021).", "At Ir the asymmetry is so near 1 that the quadrupole splitting and Vzz have no sign.", "By Löwdin's projections in the DFT code, Ir's d orbitals hold 8.52 electrons, and dxy + dx²−y² − (dxz + dyz)/2 − dz² is −0.06, with z along the axis of Vzz. These counts move charge from anions to cations, so they compare only between sites with like neighbours, and to about 0.03 electron. A positive imbalance makes Vzz more positive, but uneven p orbitals, which aren't counted, often outweigh it.", "The isomer shift is against Ir metal, from the density at the nucleus by a straight line that is fitted to the measured shifts of 7 sites. So few sites make the known error itself unsure, and five of them are complex ions, which we calculated in salts of our own choice."]}, "run_times": {"this_property": ["r²SCAN single point with electric field gradients (8 atoms, 2,160 k-points): 4.1 min on 4 vCPUs (Intel Xeon).", "r²SCAN single point with electric field gradients on a coarser k-mesh as a check (8 atoms, 1,024 k-points): 2.4 min on 4 vCPUs (Intel Xeon).", "r²SCAN single point (8 atoms, 480 k-points): 36 s on 4 vCPUs (AMD EPYC).", "Together these used 28 vCPU-minutes."]}}